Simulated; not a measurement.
{"formula": "Ta4GaSi", "space_group": "P4/mcc", "property": "plasma frequency and Fermi velocity", "method": {"name": "r²SCAN", "program": "The DFT code and BoltzTraP2 26.3.1", "known_error": "In our tests on 28 metals, its plasma frequencies missed the measured ones by 13% in the median and were mostly too high, most of all in the magnets Fe and FeSn, at 1.7 and 2.6 times the measured."}, "notes": ["BoltzTraP2 interpolated the bands from 684 irreducible k-points. The sums over the Fermi surface are at 300 K, without spin–orbit coupling. The plasma frequency is Drude's, unscreened. All electrons are taken to have one mean free path λ, which isn't calculated. Correlations that make electrons heavier are left out."], "values": {"plasma_frequency_eV": 3.38, "rms_fermi_velocity_1e5_m_per_s": 3.61, "resistivity_times_mean_free_path_1e-16_ohm_m2": 16.6, "lowest_plasma_frequency_eV": 2.56, "highest_plasma_frequency_eV": 4.61, "resistivity_times_mean_free_path_along_best_axis_1e-16_ohm_m2": 9.85, "resistivity_times_mean_free_path_along_worst_axis_1e-16_ohm_m2": 25.3}, "structure": {"cell": {"a": 6.221, "c": 5.08}, "sites": [["Ta", "8m", 0.1664, 0.3461, 0], ["Ga", "2a", 0, 0, 0.25], ["Si", "2c", 0.5, 0.5, 0.25]], "relaxed_in": "r²SCAN", "starting_structure": "a calculated one, made by putting other elements into a structure from the Materials Project or the Crystallography Open Database and relaxing it with the learned potential PET-OMat"}, "ground_state": {"method": "r²SCAN", "program": "dft", "energy_above_hull_meV_per_atom": 10, "magnetic_order": "none"}, "notes_on_the_results": {"notes": ["The plasma frequency is 2.56 eV in the ab plane and 4.61 along c, with a root mean square of 3.38. On their own k-mesh, these sums have 0.55 states per eV and atom at the Fermi level.", "The resistivity times λ is 25.3 × 10⁻¹⁶ Ω m² in the ab plane and 9.85 along c, with a harmonic mean of 16.6."]}, "run_times": {"this_property": ["r²SCAN single point with band energies (12 atoms, 250 k-points, bands at 48 k-points): 22 s on 4 vCPUs (AMD EPYC).", "r²SCAN single point with band energies, 6 runs (12 atoms, 250 k-points): from 10 s (bands at 115 k-points) to 25 s (bands at 684 k-points) on 16 vCPUs, summing to 91 s.", "BoltzTraP2, band interpolation and Boltzmann transport, 4 runs (12 atoms, 6 bands): from 3 s (273 irreducible k-points) to 7 s (684 irreducible k-points) on 4 vCPUs (AMD EPYC), summing to 18 s.", "Together these used 27 vCPU-minutes."]}}